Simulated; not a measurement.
{"series": "Grain boundaries in Pt (fcc): the misorientation of the (111) twin, on other planes through [1-10]", "what_changes": "the plane's inclination to (111)", "about": "These values are gathered from the members' own records, and the series may have further members that aren't given here. A pair of members is compared in the methods that have both. The methods disagree on it if two put it in opposite orders, each by more than any stated margin, and it's otherwise too close to tell if one is within that margin. Signs are counted likewise. A percentage is null where the mean size is within the margin. Agreement between methods doesn't show that they're right.", "quantities": [{"quantity": "the boundary's energy, in J/m²", "methods_and_checks": ["DFT at 0 K in the DFT code, on the lowest form that a search with potentials found, but for any that was set aside. The parted faces keep the boundary's repeat, with no larger reconstruction, and may keep part of the boundary. This sort missed its lab check, of clean boundaries in metals. The median of three of our higher-energy boundaries stood for a polycrystal. The energies were measured hot, and ours are at 0 K. Works of separation are unchecked."], "members": [{"member": "0.0°, Σ3 (111)[1-10] symmetric tilt boundary"}, {"member": "25.2°, Σ3 (441)/(225)[1-10] asymmetric tilt boundary"}, {"member": "29.5°, Σ3 (771)/(113)[1-10] asymmetric tilt boundary"}, {"member": "35.3°, Σ3 (110)/(114)[1-10] asymmetric tilt boundary"}, {"member": "43.3°, Σ3 (55-1)/(117)[1-10] asymmetric tilt boundary"}, {"member": "62.1°, Σ3 (77-5)/(-1 -1 11)[1-10] asymmetric tilt boundary"}, {"member": "70.5°, Σ3 (11-1)/(-1-15)[1-10] asymmetric tilt boundary"}, {"member": "80.0°, Σ3 (55-7)/(-1-13)[1-10] asymmetric tilt boundary"}, {"member": "90.0°, Σ3 (112)[1-10] symmetric tilt boundary"}]}, {"quantity": "the work of separation, in J/m²", "methods_and_checks": ["DFT at 0 K in the DFT code, on the lowest form that a search with potentials found, but for any that was set aside. The parted faces keep the boundary's repeat, with no larger reconstruction, and may keep part of the boundary. This sort missed its lab check, of clean boundaries in metals. The median of three of our higher-energy boundaries stood for a polycrystal. The energies were measured hot, and ours are at 0 K. Works of separation are unchecked."], "members": [{"member": "0.0°, Σ3 (111)[1-10] symmetric tilt boundary"}, {"member": "25.2°, Σ3 (441)/(225)[1-10] asymmetric tilt boundary"}, {"member": "29.5°, Σ3 (771)/(113)[1-10] asymmetric tilt boundary"}, {"member": "35.3°, Σ3 (110)/(114)[1-10] asymmetric tilt boundary"}, {"member": "43.3°, Σ3 (55-1)/(117)[1-10] asymmetric tilt boundary"}, {"member": "62.1°, Σ3 (77-5)/(-1 -1 11)[1-10] asymmetric tilt boundary"}, {"member": "70.5°, Σ3 (11-1)/(-1-15)[1-10] asymmetric tilt boundary"}, {"member": "80.0°, Σ3 (55-7)/(-1-13)[1-10] asymmetric tilt boundary"}, {"member": "90.0°, Σ3 (112)[1-10] symmetric tilt boundary"}]}, {"quantity": "the excess volume, in Å³/Å²", "methods_and_checks": ["DFT at 0 K in the DFT code, on the lowest form that a search with potentials found, but for any that was set aside. The parted faces keep the boundary's repeat, with no larger reconstruction, and may keep part of the boundary. This sort missed its lab check, of clean boundaries in metals. The median of three of our higher-energy boundaries stood for a polycrystal. The energies were measured hot, and ours are at 0 K. Works of separation are unchecked."], "members": [{"member": "0.0°, Σ3 (111)[1-10] symmetric tilt boundary"}, {"member": "25.2°, Σ3 (441)/(225)[1-10] asymmetric tilt boundary"}, {"member": "29.5°, Σ3 (771)/(113)[1-10] asymmetric tilt boundary"}, {"member": "35.3°, Σ3 (110)/(114)[1-10] asymmetric tilt boundary"}, {"member": "43.3°, Σ3 (55-1)/(117)[1-10] asymmetric tilt boundary"}, {"member": "62.1°, Σ3 (77-5)/(-1 -1 11)[1-10] asymmetric tilt boundary"}, {"member": "70.5°, Σ3 (11-1)/(-1-15)[1-10] asymmetric tilt boundary"}, {"member": "80.0°, Σ3 (55-7)/(-1-13)[1-10] asymmetric tilt boundary"}, {"member": "90.0°, Σ3 (112)[1-10] symmetric tilt boundary"}]}]}